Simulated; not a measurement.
{"formula": "Er6CoTe2", "space_group": "Amm2", "property": "surface energy and work function", "of": {"face": "(0 3 1)", "terminations": ["Er, with 2 Er at 0.32 Å beneath it as cut", "2 Er, with 2 Te at 0.98 Å beneath it as cut"]}, "method": {"name": "r²SCAN+rVV10 on a slab", "program": "our DFT code", "known_error": "In our r²SCAN tests on four faces of Fe and Ni, work functions were 0.25 to 1.0 eV too low, and Fe's mean surface energy matched measurement; other magnets' are untested."}, "notes": ["The slab was started in the crystal's magnetic order, and no other was tried at the face.", "The surface stress is rough: in our test on one face of a metal, it went from 0.8 to 1.9 N/m with the mesh and the thickness.", "The moments are sizes, for each element's outermost atoms, however deep those lie. Each is within a sphere whose radius is about 0.4 of its atom's shortest bond, so a change in that bond at the face changes the value by that alone.", "The cut breaks 18.2 Er–Er (3.40 to 3.64 Å), 14.6 Er–Te (3.18 to 3.22 Å) and 1.8 Er–Co (3.40 Å) bonds per nm², for the two new faces together.", "The slab's two sides differ, so its energy and stress are their means, and any pair of numbers is in the order of the terminations.", "The slab is bare and stoichiometric. A learned potential (PET-OMat) chose its cut and starting positions, from which r²SCAN+rVV10 relaxed it, with its middle held. A reconstruction may have been missed, and no other thickness was tried.", "The values leave out spin–orbit coupling.", "The remaining notes are on the crystal's structure and ground state.", "Er is calculated as trivalent, with its 4f electrons held in the core, so their moment and levels are left out. Its PAW file is pslibrary's, regenerated with an added f projector that was set by agreement with VASP.", "r²SCAN+rVV10 can give a metal moments that are too large, or that the real one lacks, and can choose the wrong order."], "caution": "The crystal's structure or ground state is in some doubt; see the notes after the results.", "values": {"mean_surface_energy_J_per_m2": 1.03, "work_function_eV": [3.39, 2.86], "mean_tensile_surface_stress_averaged_over_directions_N_per_m": 0.8, "outer_atoms_move_out_from_slab_middle_A": [{"Er": 0.19}, {"Er": {"least": -0.09, "greatest": 0.04}}], "moment_within_spheres_of_topmost_atoms_μB": [{"Co": 0.25}, {"Co": 0.21}], "their_moment_within_spheres_in_the_crystal_μB": [{"Co": 0.8}, {"Co": 0.8}]}, "structure": {"cell": {"a": 3.888, "b": 14.305, "c": 8.11}, "sites": [["Er", "2a", 0, 0, 0], ["Er", "2b", 0.5, 0, 0.379], ["Er", "4d", 0, 0.1999, 0.4098], ["Er", "4e", 0.5, 0.1197, 0.7234], ["Co", "2a", 0, 0, 0.6365], ["Te", "4e", 0.5, 0.1653, 0.1089]], "relaxed_in": "r²SCAN+rVV10", "starting_structure": "a calculated one from the Materials Project", "slab": {"atoms": 54, "thickness_A": 12.3, "surface_cell": {"a": 3.89, "b": 28.22, "gamma": 90.0}}}, "ground_state": {"method": "r²SCAN+rVV10", "program": "our DFT code", "energy_above_hull_meV_per_atom": 10, "magnetic_order_without_4f_moments": "antiferromagnetic", "kind_of_order_is_decided_in_this_method": false}, "notes_on_the_results": {"notes": ["The remaining notes are on the crystal's structure and ground state.", "The crystal's relaxation began in space group P-62m with 9 atoms in the primitive cell, and didn't keep that symmetry.", "The magnetic order is undecided, since the lowest states are too close to rank with confidence.", "A further run with spin–orbit coupling ended with markedly other moments than the ground state's, which may or may not be the coupling's doing.", "Its lanthanide's own metal may have a lower magnetic order or stacking than we have counted, which could raise the energy above the hull slightly."]}, "run_times": {"this_property": ["The learned potential PET-OMat, first guess at the structure, which DFT may not use (18 atoms): 9 s on 4 vCPUs (AMD EPYC).", "The learned potential PET-OMat, screening and relaxations of candidate slabs, 3 runs (at most 96 atoms): from 36 s (1 face) to 4.4 min (12 faces) on 16 vCPUs, summing to 6.2 min.", "Our DFT code, r²SCAN+rVV10 relaxation in a fixed cell, 5 runs (spin-polarised, cell with vacuum): from 7.1 min (18 atoms, 50 k-points, 9 steps) to 26 min (36 atoms, 30 k-points, 11 steps) on 16 vCPUs (AMD EPYC), summing to 78 min.", "Our DFT code, r²SCAN+rVV10 single point, 6 runs (spin-polarised): from 3.0 min (18 atoms, 490 k-points) to 13 min (54 atoms, 28 k-points, cell with vacuum) on 16 vCPUs (AMD EPYC), summing to 41 min.", "Together these used 33 vCPU-hours.", "These runs were for 3 cuts of its faces together."]}}